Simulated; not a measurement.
{"formula": "CsNaZnH4", "space_group": "P2_1/m", "property": "Bader charges", "method": {"name": "r²SCAN, with Bader's analysis of the density", "program": "our DFT code", "known_error": "In our tests on over 100 crystals, our DFT code's and VASP's mean charges of an element differed by 0.01 e in the median, and by about 0.3 e at most, in perchlorates, where our DFT code's match a calculation with all the electrons."}, "notes": ["A Bader charge is not an oxidation state: in a salt it's usually smaller, and in an alloy it also counts how the atoms share the space.", "Our own script averages the atoms' charges, and gives any maximum of the density on a bond between two like atoms of a non-metal or metalloid to those atoms.", "The remaining notes are on the crystal's structure and ground state.", "The gap in r²SCAN is typically 20 to 30% too narrow, by our tests."], "values": {"mean_charges_e": {"Cs": 0.8, "Na": 0.86, "Zn": 0.56, "H": -0.56}, "mean_basin_volumes_Å3": {"Cs": 38.3, "Na": 10.1, "Zn": 16.6, "H": 13.5}}, "structure": {"cell": {"a": 5.239, "b": 5.824, "c": 7.966, "beta": 101.54}, "sites": [["Cs", "2e", 0.2399, 0.25, 0.1093], ["Na", "2e", 0.8019, 0.25, 0.5114], ["Zn", "2e", 0.3413, 0.25, 0.6824], ["H", "2e", 0.3516, 0.25, 0.4796], ["H", "2e", 0.6319, 0.25, 0.8022], ["H", "4f", 0.1774, 0.0206, 0.7204]], "relaxed_in": "r²SCAN", "starting_structure": "a calculated one from the Alexandria database"}, "ground_state": {"method": "r²SCAN", "program": "our DFT code", "energy_above_hull_meV_per_atom": 0, "magnetic_order": "none"}, "run_times": {"this_property": ["Our DFT code, r²SCAN single point with Bader charges (14 atoms, 168 k-points): 41 s on 4 vCPUs (Intel Xeon)."]}}